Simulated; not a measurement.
{"formula": "Ba4Ge3S9Cl2", "space_group": "P6_3", "property": "an insulator's quasiparticle gap, as photoemission measures it", "method": {"name": "G₀W₀, starting from the crystal as relaxed in r²SCAN+rVV10", "program": "dft", "settings": {"start": "PBE"}, "as_run": ["G₀W₀ from PBE, by the DFT code, on the structure that r²SCAN+rVV10 relaxed in the DFT code, with the screening's full dependence on frequency and without spin–orbit coupling or phonons."], "by_quantity": ["band gap, least direct gap: G₀W₀ from PBE"], "in_general": "One step of many-body perturbation theory corrects a starting functional's band edges for screened exchange and correlation. Excitons, phonons and spin–orbit coupling, which usually lower absorption edges, are left out. Started from r²SCAN it averaged 0.1 eV above 24 simple solids' measured gaps, and started from HSE06 0.3, scattering by 0.2. From r²SCAN, shallow filled d levels left gaps too narrow, by 1.4 eV in CuCl and 0.5 in ZnO, probably partly because our basis is incomplete. The DFT code calculates the quasiparticle levels. Our own scripts extrapolate them in plane waves and k-points, interpolate the corrections onto the crystal's denser bands, and for heavy atoms may estimate spin–orbit coupling from its effect in r²SCAN.", "caveats": ["One step of GW depends on its start. From PBE it usually leaves gaps too narrow, most with shallow filled d levels, or where it more than doubles PBE's gap."]}, "notes": ["G₀W₀ from PBE, by the DFT code, on the structure that r²SCAN+rVV10 relaxed in the DFT code, with the screening's full dependence on frequency and without spin–orbit coupling or phonons."], "structure": {"cell": {"a": 9.787, "c": 12.058}, "sites": [["Ba", "2b", "1/3", "2/3", 0], ["Ba", "6c", 0.076, 0.3294, 0.6836], ["Ge", "6c", 0.1154, 0.4459, 0.3524], ["S", "6c", 0.0707, 0.7535, 0.9393], ["S", "6c", 0.0863, 0.4241, 0.1738], ["S", "6c", 0.1147, 0.6635, 0.4164], ["Cl", "2a", 0, 0, 0.2196], ["Cl", "2b", "1/3", "2/3", 0.7411]], "relaxed_in": "r²SCAN+rVV10", "starting_structure": "a measured one from the Crystallography Open Database"}, "values": {"band_gap_by_G₀W₀_from_PBE_in_eV": 4.2, "least_direct_gap_by_G₀W₀_from_PBE_in_eV": 4.25, "excess_of_the_least_direct_gap_over_the_band_gap_by_G₀W₀_from_PBE_in_eV": 0.05}, "notes_on_the_results": {"notes": ["Band gap by G₀W₀: 4.20 eV, indirect, from M to Γ. The least direct gap is 4.25 eV, at Γ. Other k-points, in another valley or along a flat band, lie so near an edge in energy that whether the gap is direct is too close to tell. Taken at face value, the valence band is 0.02 eV lower at H than at M.", "In PBE, G₀W₀'s two edge states lie 2.65 eV apart. With bare exact exchange in place of PBE's exchange and correlation they would lie 10.1 eV apart, so screening takes back 5.9 eV. The quasiparticles' weights Z are 0.75 at the top and 0.79 at the bottom.", "Convergence: 8 k-points, with the screening and the empty bands cut off at 100 eV, give an unconverged 4.22 eV. Extrapolating the mesh, from 4 and 8 points, changes that by +0.01 eV. Extrapolating the basis, by runs with harder PAW files and cutoffs of up to 260 eV on a coarser mesh, and by a remainder that is fitted to higher cutoffs in small cells, changes it by −0.02 eV. The numerical error is about ±0.05 eV, mostly from the basis.", "Spin–orbit coupling changes r²SCAN's gap by under 0.02 eV."], "on_the_method": {"caveats": ["The numerical error is about ±0.05 eV, mostly from the basis."], "uncertainty_of_the_calculation": {"band gap": "0.05 eV"}}}, "run_times": {"this_calculation": ["G₀W₀@PBE quasiparticle energies with their ground state, 3 runs (36 atoms): from 2.5 min (1 k-point, 2,421 bands, 100 eV screening cutoff) to 8.3 min (4 k-points, 2,421 bands, 100 eV screening cutoff) on 16 vCPUs, summing to 17 min.", "G₀W₀@PBE quasiparticle energies with their ground state, 3 runs (36 atoms): from 8.1 min (1 k-point, 4,964 bands, 165 eV screening cutoff) to 1.7 h (1 k-point, 9,672 bands, 260 eV screening cutoff) on 60 vCPUs, summing to 2.1 h.", "r²SCAN single point (36 atoms, 18 k-points): 22 s on 4 vCPUs (AMD EPYC).", "r²SCAN single point (36 atoms, 48 k-points): 14 s on 16 vCPUs (AMD EPYC).", "r²SCAN single point with band energies, 3 runs (36 atoms, 18 k-points): from 11 s (bands at 3 k-points) to 44 s (bands at 36 k-points) on 16 vCPUs (AMD EPYC), summing to 90 s.", "r²SCAN+SOC single point with band energies (36 atoms, 18 k-points, with a search for the band edges over many further k-points): 78 s on 16 vCPUs (AMD EPYC).", "Together these used 132 vCPU-hours."]}}